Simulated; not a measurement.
{"formula": "Sr2LaPaS6", "space_group": "R3", "property": "orbital make-up of the electronic states", "method": {"name": "r²SCAN+rVV10, with Löwdin's projections of the states", "program": "our DFT code", "known_error": "In our tests on 61 crystals, our DFT code and VASP agreed within 0.05 eV on a centre and 1 point on a share nine times in ten, but another choice of orbitals often changes a share by 10 to 60% of itself, and typically moves a centre by 0.1 eV, or by 0.3 for an early metal's d and 0.7 for a metal's p."}, "notes": ["Our DFT code projects the states on free atoms' orbitals, made orthogonal by Löwdin's method, and our own script averages over energy, so counts and shares are approximate.", "A shell's centre is the mean energy of the middle 80% of its filled states, over all its element's atoms, and its marks are the means around their 10% and 90% points. Its count includes its share of the bonds, so a formally empty shell has one too.", "In reality the 5f states of Pa are much changed by spin–orbit coupling and by correlation, which are left out, so their figures are only a rough guide.", "The shares of the highest filled and the lowest empty state are means over any states that are degenerate with them. Those within 0.3 eV can differ, since a flatter band nearby can outweigh that state.", "The rest of the states lies in shells that aren't named, such as most elements' outer s, or in no orbital, as between the atoms. Most metals' empty p shells aren't projected on, so their neighbours' counts and shares take in part of that weight.", "The empty d shell of Sr is projected on for the shares, and not for the counts.", "The d shells of Sr, La and Pa are wide enough to take in part of the neighbours' states, so their weight in the filled states can be too high.", "The f shell of La is empty in the free atom, so its count is mixed in from other states, and its weight in the filled states depends much on the projection.", "The remaining notes are on the crystal's structure and ground state.", "Few compounds of Pa have been made, so a missing competing phase is likelier than usual.", "The gap in r²SCAN+rVV10 is typically 20 to 30% too narrow, by our tests.", "With spin–orbit coupling a gap in r²SCAN+rVV10 is usually too narrow, so it needn't be nearer the real one than the gap without."], "values": {"filled_shells": {"La 5d": {"electrons_per_atom": 1.8, "centre_eV": null, "lower_mark_eV": null, "upper_mark_eV": -0.7}, "La 4f": {"electrons_per_atom": 0.2, "centre_eV": -0.77, "lower_mark_eV": -4.0, "upper_mark_eV": -0.1}, "Pa 6d": {"electrons_per_atom": 2.8, "centre_eV": null, "lower_mark_eV": null, "upper_mark_eV": -1.3}, "Pa 5f": {"electrons_per_atom": 1.7, "centre_eV": -0.79, "lower_mark_eV": -2.6, "upper_mark_eV": -0.3}, "S 3p": {"electrons_per_atom": 4.8, "centre_eV": -1.18, "lower_mark_eV": -2.4, "upper_mark_eV": -0.2}}, "shares_within_0.3_eV_of_the_valence_band_top_percent": {"S 3p": 88, "Sr 4d": 3, "Pa 5f": 3, "La 4f": 1, "La 5d": 1, "Pa 6d": 1, "the rest": 2}, "shares_within_0.3_eV_of_the_conduction_band_bottom_percent": {"Pa 5f": 91, "S 3p": 3, "La 5d": 3, "Sr 4d": 2, "the rest": 1}, "shares_of_the_highest_filled_state_percent": {"S 3p": 91, "Sr 4d": 3, "Pa 5f": 2, "La 4f": 1, "the rest": 2}, "shares_of_the_lowest_empty_state_percent": {"Pa 5f": 95, "Sr 4d": 2, "La 5d": 1, "S 3p": 1, "the rest": 1}}, "structure": {"cell": {"a": 7.289, "c": 18.59}, "sites": [["Sr", "3a", 0, 0, 0], ["Sr", "3a", 0, 0, 0.4941], ["La", "3a", 0, 0, 0.2138], ["Pa", "3a", 0, 0, 0.7076], ["S", "9b", 0.0585, 0.3358, 0.7805], ["S", "9b", 0.0663, 0.6957, 0.2843]], "relaxed_in": "r²SCAN+rVV10", "starting_structure": "a calculated one from the Alexandria database"}, "ground_state": {"method": "r²SCAN+rVV10", "program": "our DFT code", "energy_above_hull_meV_per_atom": 65, "magnetic_order": "none"}, "notes_on_the_results": {"notes": ["Part of La 5d lies far down, among the s bands, which pull its lower mark down to −10.8 eV, and can pull its centre too, which comes out at −2.75 eV, so neither is given as a value.", "Part of Pa 6d lies far down, among the s bands, which pull its lower mark down to −11.0 eV, and can pull its centre too, which comes out at −3.70 eV, so neither is given as a value.", "Energies are from the valence-band top, and states are counted down to −12 eV, or −17 for La 5d, Pa 6d and S 3p. A shell may have gaps between its marks, so its centre is a mean and needn't be a level. Weight in a distant band can pull a mark far out, and the centre too."]}, "run_times": {"this_property": ["Our DFT code, r²SCAN+rVV10 single point with density of states, 2 runs (10 atoms, 5×5×5 k-mesh, 10×10×10 k-mesh for the density of states): 59 to 83 s each on 16 vCPUs (Intel Xeon).", "Of these, the runs added for the analysis of the shells (methods run: r²SCAN+rVV10) used 16 vCPU-minutes.", "Of these, the runs added for the analysis of the band edges (methods run: r²SCAN+rVV10) used 22 vCPU-minutes.", "A calculation may also rest on runs that weren't added for it."]}}